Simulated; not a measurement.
{"formula": "ScPSe3S", "space_group": "P-1", "property": "point defect", "of": {"defect": "S vacancy"}, "method": {"name": "HSE06 supercell at one k-point, with the atoms held where r²SCAN+rVV10 left them after a search in PBEsol, and corrected for its size", "program": "VASP 6.6.1, with our DFT code for the band gap and the permittivities, and pydefect 0.10.1 for the correction", "known_error": "Seven anion vacancies' levels were 0.5 eV from measured ones on average."}, "notes": ["Charges from +2 to 0 were calculated, in a supercell of 48 atoms whose images lie 10.5 Å apart. There, at one mean-value k-point, away from Γ, VASP relaxed five defect structures with PBEsol, and then, with r²SCAN+rVV10, the best at each charge that the defect held. A relaxation stops, often at its first step in the second functional, once it is predicted to gain under 4 meV more in the first or 8 meV in the second, and that gain is counted. One that runs out of steps may have up to 50 meV left. The size correction (after Kumagai and Oba) uses a static permittivity of 5.7 to 13.4 by axis.", "The remaining notes are on the crystal's structure and ground state.", "The gap in r²SCAN+rVV10 is typically 20 to 30% too narrow, by our tests."], "caution": "Some of these results are doubtful; see the notes after them.", "values": {"host_band_gap_eV": 2.0, "stable_charges": [2, 0], "further_charges_may_be_stable": true, "transition_levels": [{"charges": "+2/0", "above_valence_band_eV": 0.3, "below_conduction_band_eV": 1.7}]}, "structure": {"cell": {"a": 6.499, "b": 6.728, "c": 6.955, "alpha": 84.63, "beta": 89.45, "gamma": 78.54}, "sites": [["Sc", "2i", 0.2114, 0.1869, 0.0653], ["P", "2i", 0.3133, 0.7764, 0.8094], ["Se", "2i", 0.0642, 0.0531, 0.7401], ["Se", "2i", 0.119, 0.5439, 0.787], ["Se", "2i", 0.4127, 0.2636, 0.374], ["S", "2i", 0.4138, 0.7886, 0.0874]], "relaxed_in": "r²SCAN+rVV10", "starting_structure": "a calculated one from the Open Quantum Materials Database"}, "ground_state": {"method": "r²SCAN+rVV10", "program": "our DFT code", "energy_above_hull_meV_per_atom": 5, "magnetic_order": "none"}, "notes_on_the_results": {"notes": ["VASP then ran HSE06 on three of the defect's structures and on the perfect cell, with the atoms held. Those are the states that were stable in r²SCAN or might become so, and the hybrid hasn't tested any other charge. The valence-band top is the perfect cell's highest level, moved by r²SCAN's step from its k-point to the true top, and the gap of 2.0 eV is HSE06's by our DFT code.", "As the Fermi level rises through the gap, the defect's charge goes from +2 to 0. (+2/0) lies 0.30 eV above the valence-band top and 1.70 eV below the conduction-band bottom. It takes more than one electron at once (negative U), and there the charge +1 lies 0.12 eV higher. No negative state was found to be stable in the gap.", "Counting from the valence-band top, the study from r²SCAN+rVV10's energies, in the same gap, has (+2/0) at 0.30 eV.", "At a charge of +2, its nearest P (at first 2.06 Å away) moves about 0.55 Å outwards. At a charge of 0, its nearest P (at first 2.06 Å away) moves about 0.35 Å inwards.", "No run was made at a negative charge, since the search stops where PBEsol shows no level of the defect's own for more electrons, so such a state isn't ruled out. That near the valence-band top, and at so high a charge, (+2/0) may not lie in the gap at all, given the error of the correction for the cell's size.", "In the study in r²SCAN, the last hole at a charge of +2 is bound hardly more deeply, if at all, than one that traps itself in the perfect crystal, which gains 0.16 eV with its self-interaction avoided. So it may belong or pass to the host, and that charge may not be stable."]}, "run_times": {"this_property": ["Our DFT code, r²SCAN single point (12 atoms, 36 k-points): 13 s on 4 vCPUs (AMD EPYC).", "Our DFT code, r²SCAN single point (12 atoms, 144 k-points): 13 s on 16 vCPUs (AMD EPYC).", "Our DFT code, r²SCAN single point with band energies (12 atoms, 36 k-points, bands at 101 k-points): 11 s on 16 vCPUs (AMD EPYC).", "Our DFT code, r²SCAN single point with band energies (12 atoms, 36 k-points, bands at 22 k-points): 18 s on 4 vCPUs (AMD EPYC).", "Our DFT code, HSE06 single point with band energies (12 atoms, 60 k-points, bands at 2 k-points): 2.8 min on 32 vCPUs (Intel Xeon).", "Our DFT code, r²SCAN single point with band energies (12 atoms, 72 k-points, bands at 4 k-points): 15 s on 4 vCPUs (AMD EPYC).", "Our DFT code, r²SCAN DFPT Γ-point phonons, permittivity and Born charges with their ground state (12 atoms, 60 k-points, further k-points of its own for the field's response): 69 s on 16 vCPUs (AMD EPYC).", "pydefect, finite-size charge corrections, 8 runs: 2 to 3 s each on 4 vCPUs (AMD EPYC), summing to 17 s.", "Its runs, timed or not, include those on the perfect crystal, and the semilocal search for the defect's structures."]}}